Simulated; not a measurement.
{"formula": "Ca3LaCr2Ti2O12", "space_group": "P1", "property": "altermagnetism and spin splitting", "method": {"name": "r²SCAN+U (U = 1 eV on Cr and 1.4 eV on Ti)", "program": "dft", "known_error": "Its classing of a given order agreed with a second analysis for all 137 antiferromagnets in our tests, so it is as sure as the calculated order and structure."}, "notes": ["The remaining notes are on the crystal's structure and ground state.", "In our tests on oxides, the gap in r²SCAN with a U missed measured ones by 0.5 eV on average, and was about as often too wide as too narrow.", "r²SCAN+U can choose the wrong magnetic order, or give one to a crystal that really has none."], "values": {"is_altermagnet": false, "largest_spin_moment_within_a_sphere_μB": 2.25}, "structure": {"cell": {"a": 5.401, "b": 5.437, "c": 7.622, "alpha": 89.92, "beta": 89.95, "gamma": 89.36}, "sites": [["Ca", "1a", 0, 0, 0], ["Ca", "1a", 0.0176, 0.9307, 0.5034], ["Ca", "1a", 0.5019, 0.426, 0.5044], ["La", "1a", 0.514, 0.491, 0.001], ["Cr", "1a", 0.0101, 0.4631, 0.2561], ["Cr", "1a", 0.5082, 0.9653, 0.7498], ["Ti", "1a", 0.009, 0.4658, 0.7446], ["Ti", "1a", 0.5108, 0.9622, 0.259], ["O", "1a", 0.0683, 0.4437, 0.0066], ["O", "1a", 0.2221, 0.1826, 0.7113], ["O", "1a", 0.2219, 0.1883, 0.2934], ["O", "1a", 0.2947, 0.6746, 0.7179], ["O", "1a", 0.2978, 0.6783, 0.2889], ["O", "1a", 0.4354, 0.9631, 0.0044], ["O", "1a", 0.5826, 0.9745, 0.5009], ["O", "1a", 0.7251, 0.2516, 0.7807], ["O", "1a", 0.7268, 0.2468, 0.2205], ["O", "1a", 0.7977, 0.7449, 0.2105], ["O", "1a", 0.7951, 0.7487, 0.7941], ["O", "1a", 0.935, 0.4899, 0.4967]], "relaxed_in": "r²SCAN+U (U = 1 eV on Cr and 1.4 eV on Ti)", "starting_structure": "a calculated one from the Materials Project"}, "ground_state": {"method": "r²SCAN+U", "program": "dft", "energy_above_hull_meV_per_atom": 14, "magnetic_order": "antiferromagnetic"}, "notes_on_the_results": {"notes": ["In the calculated order, spins are parallel out to 5.34 Å, and opposed in 2/3 of the Cr1–Cr2 pairs at 5.38 Å and in all of the Cr1–Cr1 pairs at 5.40 Å. An element's sites are numbered as they come in the structure. The real crystal's pattern can be another.", "It isn't an altermagnet, since a translation takes one spin's atoms to the other's, which makes the two spins' bands the same at every k-point. None of the orders that were searched is one."]}}